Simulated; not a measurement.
{"formula": "K3AuO2", "space_group": "P4_2/mnm", "property": "orbital make-up of the electronic states", "method": {"name": "r²SCAN, with Löwdin's projections of the states", "program": "our DFT code", "known_error": "In our tests on 61 crystals, our DFT code and VASP agreed within 0.05 eV on a centre and 1 point on a share nine times in ten, but another choice of orbitals often changes a share by 10 to 60% of itself, and typically moves a centre by 0.1 eV, or by 0.3 for an early metal's d and 0.7 for a metal's p."}, "notes": ["Our DFT code projects the states on free atoms' orbitals, made orthogonal by Löwdin's method, and our own script averages over energy, so counts and shares are approximate.", "A shell's centre is the mean energy of the middle 80% of its filled states, over all its element's atoms, and its marks are the means around their 10% and 90% points. Its count includes its share of the bonds, so a formally empty shell has one too.", "What a shell has below the lowest energy that is counted, as in the 2s bands of N, O and F, is left out, so its count can be short.", "Energies are from the valence-band top, and states are counted down to −12 eV, or −17 for K 3p. A shell may have gaps between its marks, so its centre is a mean and needn't be a level. Weight in a distant band can pull a mark far out, and the centre too.", "The shares of the highest filled and the lowest empty state are means over any states that are degenerate with them. Those within 0.3 eV can differ, since a flatter band nearby can outweigh that state.", "These states are calculated without spin–orbit coupling, which would split Au 5d.", "The remaining notes are on the crystal's structure and ground state.", "In our tests on compounds of Rh, Ir, Pd, Pt or Au with oxygen or a halogen, the gap in r²SCAN was typically 30 to 50% narrower than HSE06's, which may itself be too wide.", "With spin–orbit coupling a gap in r²SCAN is usually too narrow, so it needn't be nearer the real one than the gap without."], "caution": "Some of these results are doubtful; see the notes after them.", "values": {"filled_shells": {"K 3p": {"electrons_per_atom": 5.9, "centre_eV": -13.64, "lower_mark_eV": -14.1, "upper_mark_eV": -13.4}, "Au 5d": {"electrons_per_atom": 9.4, "centre_eV": -3.24, "lower_mark_eV": -4.4, "upper_mark_eV": -1.0}, "O 2p": {"electrons_per_atom": 5.2, "centre_eV": -1.75, "lower_mark_eV": -4.4, "upper_mark_eV": -0.1}}, "shares_within_0.3_eV_of_the_valence_band_top_percent": {"O 2p": 68, "Au 5d": 27, "the rest": 5}, "shares_within_0.3_eV_of_the_conduction_band_bottom_percent": {"O 2p": 11, "Au 5d": 5, "the rest": 84}, "shares_of_the_highest_filled_state_percent": {"O 2p": 69, "Au 5d": 27, "the rest": 4}, "shares_of_the_lowest_empty_state_percent": {"O 2p": 9, "Au 5d": 7, "the rest": 84}}, "structure": {"cell": {"a": 6.26, "c": 6.83}, "sites": [["K", "2a", 0, 0, 0], ["K", "4d", 0, 0.5, 0.25], ["Au", "2b", 0, 0, 0.5], ["O", "4f", 0.2751, 0.2751, 0]], "relaxed_in": "r²SCAN", "starting_structure": "a calculated one from the Open Quantum Materials Database"}, "ground_state": {"method": "r²SCAN", "program": "our DFT code", "energy_above_hull_meV_per_atom": 12, "magnetic_order": "none"}, "notes_on_the_results": {"notes": ["The highest energy at which K 3p holds most of the states is −13.31 eV, and the next band begins 8.25 eV above that.", "The rest of the states lies in shells that aren't named, such as most elements' outer s, or in no orbital, as between the atoms. At the conduction-band bottom it is so large that the named shells are a poor description. Most metals' empty p shells aren't projected on, so their neighbours' counts and shares take in part of that weight.", "The remaining notes are on the crystal's structure and ground state.", "The crystal lies 12 meV per atom above another structure of this formula, one built by analogy with a form of K₃CuO₂, in space group P4_12_12."]}, "run_times": {"this_property": ["Our DFT code, r²SCAN single point with density of states (12 atoms, 4×4×4 k-mesh, 648-point k-mesh for the density of states): 8 s on 16 vCPUs (AMD EPYC)."]}}